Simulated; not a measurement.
{"material": "amorphous SiO₂/largely crystalline HfO₂ with an oxide layer of 75% Dy and 25% Ce", "family": "dipole layers between amorphous silica and largely crystalline hafnia", "design": {"dopant": "Ce", "codopant": "Dy", "share": 75}, "added_cations_1e14_per_cm2": {"Ce": 1.81, "Dy": 5.44}, "method": "Learned potentials made this structure. NEP89 quenched the two films, and PET-MAD relaxed them, and then, with every mass set to 25 u, melted the middle of the stack at 5000 K, held it at 3200 K for 4.5 ps, cooled it to 1400 K in 9 ps and then to 100 K, and relaxed it. r²SCAN in our DFT code at 500 eV (PAW, Γ point, dipole correction) then relaxed it for up to 12 steps, towards 0.12 eV/Å. Atoms tagged 0 stayed where the potentials put them, and those tagged 2 moved as one body. The undoped stacks' and crystalline oxides' values were calculated beforehand in our DFT code, with the same PAW files. A threshold shift is the vacuum step of a blank, which is the same stack with a layer of HfO₂, less this stack's. The learned potential is poor for open 4f shells, so it melted Y in place of Dy, and only the DFT relaxation tells the two apart. There Dy is trivalent, with its 4f electrons held in the core, so their levels are left out of the gap.", "check_against_measurements": "This method missed its check: for six elements, differences between mean shifts were 0.32 V off, where 0.25 was allowed and predicting no change gives 0.44. That supports a large change's direction, and not its size. The other quantities are unchecked. No measured shift was compared for Ce. Measured with Dy alone, in other stacks: about −0.25 V from a 1 nm cap, of which an unknown share reached the interface (Van Elshocht et al., Journal of Vacuum Science and Technology B 27, 209, 2009).", "limits": "There is no silicon channel, gate metal or fixed charge, and the layer was put at the interface by hand. The potentials have no explicit long-range electrostatics. PET-MAD's energies favour large dipoles more than r²SCAN's do, so it probably exaggerates differences between layers. The slab's free faces can set its gap. The melt's height is fixed by an assumed volume for each oxide, which the added thickness mostly repeats.", "note": "This is one small glass. Its step scatters from glass to glass by 0.6 to 1.2 V, depending on the layer, so only the mean of many is a prediction. A state's shares are as our DFT code divides it among the atoms, and another division would give other shares.", "caution": "Some of these results are doubtful; see the notes after them.", "zero_of_the_shifts": "The blank only adds HfO₂ to HfO₂, which should shift nothing, yet its vacuum step lies 0.26 ± 0.05 V from that of the stack with no layer, for an unknown cause. So the zero of these shifts is unsure by about that much, and those from the blank were mostly more negative than the measured ones.", "threshold_shift_of_all_cells_V": {"mean": -0.515, "standard_error": 0.065, "cells": 123, "mean_from_the_stack_with_no_layer": -0.246}, "r2SCAN": {"vacuum_step_hafnia_less_silica_eV": -0.645, "slab_gap_eV": 1.97, "highest_filled_state_shares": {"O": 0.92, "Si": 0.0, "Hf": 0.02, "Dy": 0.01, "Ce": 0.05}, "lowest_empty_state_shares": {"O": 0.04, "Si": 0.0, "Hf": 0.0, "Dy": 0.0, "Ce": 0.96}, "threshold_shift_V": -1.216, "largest_force_left_eV_per_angstrom": 0.093, "dopants": {"Ce": {"effective_coordination_number": 5.04, "oxygen_bond_angstrom": 2.201, "share_of_its_oxygens_on_Si": 0.27, "share_of_its_oxygens_on_Hf": 0.73}, "Dy": {"effective_coordination_number": 5.48, "oxygen_bond_angstrom": 2.272, "share_of_its_oxygens_on_Si": 0.56, "share_of_its_oxygens_on_Hf": 0.48}}, "Si_O_Si_bridges": 40, "oxygens_on_one_Si": 16, "O_O_bonds": 0}, "structure_from_the_learned_potentials": {"cell_angstrom": [10.5, 10.5, 29.0], "elements": "O O O O Si O Si O O O O O Si O O Si Si Si O Si Si O O O Si O Si O O Si O O O Si O O O O O Si Si O O Si O O O O O Si Si O O O O O O Si Si O Si O O O Si Si O O Si O O Si O Hf Hf O O O O O O O O O O O O Hf O O Hf Hf O O O Hf Hf O O Hf O Hf Hf O Hf Hf Hf Hf O O Hf O Hf O O O O O O O O O O Hf O O O O Hf Hf Hf Hf O O O O Hf O Hf O O Hf O O Dy Dy O O Dy O O O Dy Ce O O O Ce Dy O O O O O Dy", "tags": "010011110010000101000110111100010010000011101100100010111111000110101101212112222211122112221222111211121121112222121111211121222112122222212111111111111111111111111", "positions_angstrom": [[7.958, 3.794, 7.567], [6.13, 8.333, 9.886], [5.118, 6.359, 5.267], [9.864, 5.05, 6.016], [2.887, 9.638, 9.52], [0.886, 2.826, 9.765], [3.193, 4.769, 10.593], [3.029, 8.102, 16.354], [9.252, 0.925, 7.718], [0.346, 1.408, 5.586], [4.665, 5.381, 10.718], [6.62, 9.999, 7.581], [1.799, 3.466, 8.53], [5.679, 4.941, 7.356], [5.818, 0.955, 5.408], [1.635, 7.359, 11.106], [1.825, 1.175, 6.263], [1.991, 9.245, 15.704], [1.164, 7.209, 6.474], [4.845, 2.131, 5.959], [5.746, 4.946, 5.723], [6.508, 3.928, 9.685], [5.649, 0.309, 11.994], [1.703, 10.051, 6.269], [0.919, 1.357, 10.51], [0.37, 4.626, 13.779], [7.185, 7.628, 10.904], [7.6, 8.895, 11.83], [5.318, 7.782, 7.597], [0.31, 5.913, 7.048], [3.46, 8.271, 5.922], [1.562, 6.121, 15.28], [8.858, 8.914, 8.748], [5.643, 9.071, 8.53], [2.22, 6.062, 10.368], [2.117, 8.838, 8.347], [7.311, 4.863, 5.258], [4.976, 3.59, 5.207], [1.847, 2.175, 7.551], [2.095, 8.552, 6.749], [9.563, 7.568, 9.301], [4.802, 9.151, 14.454], [7.609, 0.346, 9.989], [9.296, 1.217, 6.089], [2.754, 8.654, 10.912], [3.19, 3.902, 9.2], [4.357, 10.012, 8.848], [9.771, 6.56, 8.073], [6.679, 6.275, 11.703], [6.4, 3.652, 8.04], [5.002, 7.804, 5.997], [8.697, 2.614, 5.513], [0.333, 7.839, 10.267], [8.28, 0.032, 5.54], [10.201, 0.394, 10.025], [8.034, 0.959, 12.544], [9.666, 6.941, 14.346], [8.94, 0.042, 9.067], [7.18, 10.495, 11.556], [1.301, 6.999, 12.649], [6.719, 10.214, 5.944], [3.318, 1.574, 5.685], [5.481, 2.404, 7.469], [8.042, 1.741, 15.053], [5.976, 9.548, 15.467], [8.514, 4.124, 6.071], [2.297, 0.543, 10.041], [6.064, 8.851, 5.319], [6.1, 4.755, 11.057], [4.589, 6.172, 14.433], [1.253, 4.799, 7.78], [0.557, 6.233, 13.939], [6.307, 2.472, 21.97], [6.462, 7.193, 18.126], [7.772, 2.47, 23.362], [10.168, 7.603, 20.152], [0.066, 2.37, 17.766], [1.054, 5.972, 21.973], [1.055, 9.477, 21.969], [1.057, 2.475, 21.979], [9.03, 9.485, 21.772], [3.818, 7.726, 23.728], [7.411, 5.402, 18.796], [8.765, 3.784, 16.55], [1.885, 9.527, 14.12], [6.624, 4.218, 23.792], [3.782, 9.486, 21.773], [8.746, 1.65, 17.0], [4.984, 5.808, 17.574], [3.817, 4.224, 23.739], [5.194, 7.72, 22.263], [7.777, 5.969, 23.361], [4.41, 2.037, 17.805], [1.38, 7.725, 23.781], [9.033, 2.473, 21.78], [5.188, 0.722, 22.262], [3.579, 1.672, 16.003], [2.363, 3.773, 19.518], [8.389, 7.931, 18.432], [10.438, 0.725, 22.264], [5.306, 0.979, 20.114], [3.481, 6.198, 15.998], [9.422, 9.557, 19.569], [6.63, 7.72, 23.788], [3.833, 5.881, 19.493], [2.793, 9.669, 19.796], [7.777, 9.474, 23.358], [0.758, 2.512, 19.596], [10.2, 0.817, 20.203], [2.361, 1.163, 19.842], [2.527, 5.972, 23.358], [6.304, 9.472, 21.973], [2.525, 2.474, 23.367], [9.064, 4.224, 23.735], [10.198, 4.209, 20.146], [1.373, 0.722, 23.791], [3.872, 1.564, 13.968], [0.883, 9.472, 18.892], [2.635, 7.584, 19.748], [6.961, 2.339, 17.776], [9.064, 0.722, 23.737], [2.532, 5.742, 17.851], [4.946, 4.256, 20.119], [5.88, 0.467, 18.216], [6.621, 0.722, 23.787], [7.985, 0.132, 18.529], [3.815, 0.725, 23.735], [1.376, 4.226, 23.793], [10.442, 7.725, 22.26], [3.94, 2.54, 19.69], [9.18, 5.86, 19.565], [10.441, 4.222, 22.267], [0.245, 2.127, 14.856], [9.031, 5.975, 21.776], [9.069, 7.726, 23.729], [3.784, 5.97, 21.776], [2.526, 9.477, 23.357], [3.782, 2.477, 21.781], [5.189, 4.219, 22.267], [7.24, 6.34, 16.218], [6.306, 5.968, 21.976], [6.949, 4.255, 17.039], [5.335, 7.283, 19.819], [6.146, 8.914, 17.014], [6.546, 5.682, 14.109], [3.681, 10.065, 12.948], [6.344, 3.91, 12.411], [8.42, 6.888, 10.191], [1.863, 2.994, 13.448], [0.597, 8.568, 16.26], [4.203, 9.798, 18.542], [2.393, 0.184, 16.375], [0.434, 4.125, 16.226], [9.661, 0.614, 14.1], [9.43, 10.436, 16.169], [7.408, 9.262, 14.775], [2.847, 3.906, 11.862], [1.176, 7.404, 18.067], [8.849, 8.147, 15.992], [6.123, 3.846, 15.246], [5.598, 0.611, 15.972], [10.222, 5.809, 17.842], [0.931, 1.439, 12.123], [2.569, 3.372, 15.713], [6.311, 2.07, 13.753]]}, "structure_after_r2SCAN": {"cell_angstrom": [10.5, 10.5, 29.0], "elements": "O O O O Si O Si O O O O O Si O O Si Si Si O Si Si O O O Si O Si O O Si O O O Si O O O O O Si Si O O Si O O O O O Si Si O O O O O O Si Si O Si O O O Si Si O O Si O O Si O Hf Hf O O O O O O O O O O O O Hf O O Hf Hf O O O Hf Hf O O Hf O Hf Hf O Hf Hf Hf Hf O O Hf O Hf O O O O O O O O O O Hf O O O O Hf Hf Hf Hf O O O O Hf O Hf O O Hf O O Dy Dy O O Dy O O O Dy Ce O O O Ce Dy O O O O O Dy", "tags": "010011110010000101000110111100010010000011101100100010111111000110101101212112222211122112221222111211121121112222121111211121222112122222212111111111111111111111111", "positions_angstrom": [[7.958, 3.794, 7.567], [6.14, 8.352, 9.876], [5.118, 6.359, 5.267], [9.864, 5.05, 6.016], [2.89, 9.67, 9.486], [0.873, 2.841, 9.745], [3.243, 4.889, 10.459], [3.064, 8.189, 16.045], [9.252, 0.925, 7.718], [0.346, 1.408, 5.586], [4.724, 5.484, 10.538], [6.62, 9.999, 7.581], [1.799, 3.466, 8.53], [5.679, 4.941, 7.356], [5.818, 0.955, 5.408], [1.685, 7.414, 10.99], [1.825, 1.175, 6.263], [2.028, 9.335, 15.404], [1.164, 7.209, 6.474], [4.845, 2.131, 5.959], [5.746, 4.946, 5.723], [6.528, 3.926, 9.661], [5.702, 0.404, 11.854], [1.703, 10.051, 6.269], [0.919, 1.366, 10.464], [0.37, 4.699, 13.592], [7.225, 7.688, 10.882], [7.671, 8.986, 11.739], [5.318, 7.782, 7.597], [0.31, 5.913, 7.048], [3.46, 8.271, 5.922], [1.56, 6.217, 15.08], [8.858, 8.914, 8.748], [5.643, 9.071, 8.53], [2.282, 6.175, 10.166], [2.117, 8.838, 8.347], [7.311, 4.863, 5.258], [4.976, 3.59, 5.207], [1.847, 2.175, 7.551], [2.095, 8.552, 6.749], [9.579, 7.578, 9.29], [4.899, 9.235, 14.19], [7.617, 0.4, 9.892], [9.296, 1.217, 6.089], [2.793, 8.703, 10.856], [3.21, 3.912, 9.141], [4.357, 10.012, 8.848], [9.771, 6.56, 8.073], [6.677, 6.344, 11.652], [6.4, 3.652, 8.04], [5.002, 7.804, 5.997], [8.697, 2.614, 5.513], [0.36, 7.905, 10.205], [8.28, 0.032, 5.54], [10.225, 0.372, 10.001], [8.089, 1.085, 12.385], [9.658, 7.03, 14.098], [8.957, 0.038, 9.045], [7.227, 10.579, 11.463], [1.36, 7.03, 12.505], [6.719, 10.214, 5.944], [3.318, 1.574, 5.685], [5.481, 2.404, 7.469], [8.129, 1.859, 14.855], [6.069, 9.691, 15.18], [8.514, 4.124, 6.071], [2.31, 0.582, 9.995], [6.064, 8.851, 5.319], [6.117, 4.829, 10.977], [4.601, 6.23, 14.162], [1.253, 4.799, 7.78], [0.551, 6.304, 13.753], [6.417, 2.635, 21.624], [6.526, 7.342, 17.836], [7.882, 2.633, 23.016], [10.28, 7.757, 19.806], [0.163, 2.547, 17.496], [1.164, 6.136, 21.627], [1.164, 9.64, 21.624], [1.167, 2.639, 21.634], [9.14, 9.649, 21.426], [3.928, 7.889, 23.383], [7.465, 5.562, 18.53], [8.798, 3.926, 16.324], [1.941, 9.592, 13.822], [6.734, 4.381, 23.446], [3.891, 9.65, 21.427], [8.855, 1.791, 16.775], [5.036, 5.961, 17.288], [3.926, 4.387, 23.393], [5.304, 7.884, 21.917], [7.886, 6.132, 23.015], [4.518, 2.196, 17.484], [1.489, 7.888, 23.436], [9.142, 2.636, 21.434], [5.298, 0.886, 21.916], [3.614, 1.79, 15.743], [2.478, 3.935, 19.215], [8.454, 8.066, 18.148], [10.548, 0.889, 21.918], [5.398, 1.117, 19.788], [3.506, 6.259, 15.725], [9.531, 9.715, 19.24], [6.739, 7.884, 23.442], [3.905, 6.024, 19.186], [2.896, 9.827, 19.463], [7.886, 9.637, 23.013], [0.867, 2.678, 19.307], [10.31, 0.973, 19.859], [2.466, 1.319, 19.508], [2.636, 6.136, 23.013], [6.414, 9.635, 21.627], [2.635, 2.637, 23.021], [9.174, 4.388, 23.39], [10.31, 4.393, 19.803], [1.482, 0.886, 23.445], [3.879, 1.682, 13.728], [0.992, 9.621, 18.549], [2.733, 7.748, 19.419], [7.045, 2.456, 17.537], [9.173, 0.885, 23.391], [2.576, 5.856, 17.581], [5.058, 4.408, 19.772], [5.975, 0.607, 17.918], [6.731, 0.886, 23.442], [8.058, 0.272, 18.261], [3.924, 0.889, 23.389], [1.486, 4.39, 23.448], [10.551, 7.889, 21.914], [4.042, 2.696, 19.366], [9.249, 6.031, 19.247], [10.55, 4.385, 21.922], [0.267, 2.254, 14.713], [9.141, 6.138, 21.43], [9.178, 7.89, 23.383], [3.894, 6.134, 21.43], [2.635, 9.64, 23.011], [3.891, 2.641, 21.435], [5.298, 4.382, 21.921], [7.279, 6.487, 15.963], [6.415, 6.132, 21.631], [6.991, 4.357, 16.853], [5.414, 7.461, 19.522], [6.255, 9.073, 16.718], [6.58, 5.748, 13.95], [3.741, 10.189, 12.734], [6.348, 3.983, 12.316], [8.456, 6.905, 10.205], [1.89, 3.09, 13.292], [0.622, 8.675, 15.933], [4.271, 9.964, 18.175], [2.431, 0.286, 16.053], [0.465, 4.273, 15.998], [9.725, 0.703, 13.92], [9.5, 10.547, 15.994], [7.517, 9.45, 14.505], [2.87, 4.102, 11.76], [1.25, 7.538, 17.761], [8.874, 8.254, 15.753], [6.145, 3.927, 15.077], [5.667, 0.761, 15.636], [10.248, 5.984, 17.505], [0.94, 1.476, 12.063], [2.637, 3.515, 15.469], [6.358, 2.153, 13.619]]}, "notes_on_the_results": {"known_limit": "Where our DFT code holds a lanthanide's 4f shell in the core, it uses pslibrary's PAW files with an added f projector. That projector was set by agreement with VASP, so a repeat in VASP isn't wholly independent. "}, "run_times": ["melt and quench of 2 cells with the learned potential PET-MAD, 64 runs (165 atoms): 2,135 to 6,013 s each on 4 vCPUs (AMD EPYC, Intel Xeon).", "r²SCAN relaxation in our DFT code, 128 runs (165 atoms): 300 to 4,334 s each on 16 vCPUs (AMD EPYC, Intel Xeon).", "HSE06 single point in our DFT code, 4 runs (165 atoms): 596 to 1,143 s each on 16 vCPUs (AMD EPYC, Intel Xeon)."]}